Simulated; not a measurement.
{"formula": "MnNiAu", "space_group": "Imm2", "property": "relaxed structure and formation energy", "method": {"name": "r²SCAN", "program": "our DFT code", "known_error": "On magnetic metals in our tests, it missed measured formation enthalpies by 0.08 eV per atom and volumes by 2% on average. Its competing phases and elements may have used any of our builds. Put on one zero, their energies agreed within 0.13 meV per atom in nine of ten, but about one magnetic run in fifty ended in another state."}, "notes": ["A learned potential took the relaxation's first steps, and DFT finished it. No distortion of lower symmetry was looked for, except any that an order of spins or orbitals brings, so the crystal may be unstable against one.", "The values with spin–orbit coupling rest on a further run, with no atom moved and the spins started along c. All the others leave it out. In our tests on six compounds, our DFT code and VASP differed by 0.01 eV per atom on average in the coupling's effect on the formation energy.", "The hull is built from a list of measured and predicted phases of these elements, in the same method. Most of those were relaxed by a learned potential and then loosely by DFT, which in a few left the potential's cell as it was.", "In our tests the cohesive energies of 22 transition metals missed by 0.4 eV per atom on average, and a compound carries its elements' errors in proportion.", "The states at the Fermi level are averaged over about 0.1 eV.", "The formation energy is relative to antiferromagnetic δ-Mn (lower in r²SCAN than its usual form), ferromagnetic fcc Ni and fcc Au.", "Our list of phases has no other structure of this formula, so none was compared.", "r²SCAN can give a metal moments that are too large, or that the real one lacks, and can choose the wrong order.", "r²SCAN's large moments on Mn made several metals' volumes over 5% too large in our tests."], "values": {"formation_energy_eV_per_atom": -0.174, "energy_above_hull_meV_per_atom": 97, "cohesive_energy_eV_per_atom": 3.94, "band_gap_eV": 0.0, "states_at_fermi_level_per_eV_per_atom": 0.32, "unenhanced_sommerfeld_coefficient_mJ_per_K2_per_mol_of_atoms": 0.76, "density_g_per_cm3": 12.17, "volume_Å3_per_atom": 14.13, "magnetic_order": "antiferromagnetic", "kind_of_order_is_decided_in_this_method": true, "net_moment_μB_per_formula_unit": 0.0, "formation_energy_with_spin_orbit_eV_per_atom": -0.189, "band_gap_with_spin_orbit_eV": 0.0, "states_at_fermi_level_with_spin_orbit_per_eV_per_atom": 0.33, "dimensions_of_bonding": 3, "is_polar": true, "nearest_neighbours_Å": {"Mn–Ni": 2.55, "Ni–Au": 2.7}, "neighbours": {"Mn": "5 Ni (4 at 2.55 and 1 at 3.02 Å), 5 Au (1 at 2.70 and 4 at 2.72 Å) and 2 Mn at 2.94 Å", "Ni": "5 Mn (4 at 2.55 and 1 at 3.02 Å), 5 Au (4 at 2.70 and 1 at 2.74 Å) and 2 Ni at 2.94 Å", "Au": "5 Ni (4 at 2.70 and 1 at 2.74 Å), 5 Mn (1 at 2.70 and 4 at 2.72 Å) and 2 Au at 2.94 Å [cuboctahedron]"}, "lowest_mixture_of_other_formulas": [{"formula": "Mn2Au3", "space_group": "I4/mmm", "share_of_atoms": 0.556, "formation_energy_eV_per_atom": -0.326, "structure_is_from": "Alexandria"}, {"formula": "MnNi3", "space_group": "Pm-3m", "share_of_atoms": 0.444, "formation_energy_eV_per_atom": -0.203, "structure_is_from": "the Materials Project"}], "energy_above_that_mixture_meV_per_atom": 97}, "structure": {"cell": {"a": 2.944, "b": 3.4, "c": 8.469}, "sites": [["Mn", "2a", 0, 0, 0], ["Ni", "2a", 0, 0, 0.357], ["Au", "2a", 0, 0, 0.6807]], "relaxed_in": "r²SCAN", "before_relaxation": {"source": "a calculated one from the Alexandria database", "space_group": "Imm2", "cell": {"a": 2.915, "b": 3.373, "c": 8.726}, "sites": [["Mn", "2a", 0, 0, 0], ["Ni", "2a", 0, 0, 0.362], ["Au", "2a", 0, 0, 0.6824]]}}, "run_times": {"relaxation_and_ground_state": ["The learned potential PET-OMat, first guess at the structure, which DFT may not use (3 atoms): 7 s on 4 vCPUs (AMD EPYC).", "Our DFT code, r²SCAN single point, 12 runs (spin-polarised): from 9 s (3 atoms, 200 k-points) to 83 s (6 atoms, 1,080 k-points) on 4 vCPUs (Intel Xeon), summing to 7.2 min.", "Our DFT code, r²SCAN single point, 3 runs (12 atoms, 256 k-points, spin-polarised, light settings): 30 to 52 s each on 16 vCPUs (Intel Xeon), summing to 2.0 min.", "Our DFT code, r²SCAN relaxation (3 atoms, 972 k-points, spin-polarised, 7 steps): 59 s on 4 vCPUs (Intel Xeon).", "Our DFT code, r²SCAN relaxation, 5 runs (spin-polarised): from 11 s (6 atoms, 432 k-points, 7 steps) to 1.7 min (3 atoms, 5,184 k-points, 14 steps) on 16 vCPUs (Intel Xeon), summing to 3.1 min.", "Our DFT code, r²SCAN single point with band energies (6 atoms, 1,080 k-points, bands at 434 k-points, spin-polarised): 28 s on 16 vCPUs (Intel Xeon).", "Our DFT code, r²SCAN single point with density of states (6 atoms, 200 k-points, 1,600-point k-mesh for the density of states, spin-polarised): 31 s on 16 vCPUs (Intel Xeon).", "Our DFT code, r²SCAN+SOC single point with density of states (6 atoms, 200 k-points, 1,600-point k-mesh for the density of states): 27 s on 16 vCPUs (Intel Xeon).", "Together these used 2.3 vCPU-hours."]}}